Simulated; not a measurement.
{"material": "KTa₀.₅Sb₀.₅O₃/K₀.₅Ag₀.₅SbO₃ on KTaO₃(001)", "family": "junctions of perovskite oxides", "design": {"substrate": "KTaO3", "face": "001", "first": "KTa0.5Sb0.5O3", "second": "K0.5Ag0.5SbO3"}, "junction": "KTa₀.₅Sb₀.₅O₃/K₀.₅Ag₀.₅SbO₃ on KTaO₃(001)", "structure": "perovskite", "substrate": "KTaO₃", "face": "(001)", "method": {"program": "dft", "version": "0.2.0 for most permittivities and relaxations of superlattices", "settings": "PAW at 520 eV. Each layer is relaxed in r²SCAN as a strained bulk crystal. Its band edges are those of a dielectric-dependent hybrid, which is PBE0 with its share of exact exchange set once to the inverse of the layer's electronic permittivity in r²SCAN. r²SCAN adds the shifts from a finer k-mesh and from spin–orbit coupling. The potentials at the atoms of an r²SCAN superlattice line up the two layers, whose middles are held while the interfaces relax, and the barriers are the mean of its two interfaces'."}, "check_against_measurements": {"summary": "The barrier for holes was compared with five measured junctions (Schafranek et al., 2011; Treske et al., 2015; Baniecki et al., 2017; Kim et al., 2019; Hoffmann et al., 2026), which are too few for a verdict. Two of the five are photoemission values that their authors think 0.3 and 0.4 eV too small, and two more junctions were left out since laboratories disagree. Its mean error was 0.58 eV in a value, more than the measured values' mean size of 0.34 eV, and 0.43 eV in a change between two junctions, which beats predicting no change (0.73 eV) only through one of the five. Two barriers calculated as 1.1 eV were measured as 0.16 and 0.30 eV, and one calculated as −0.54 eV as 0.15 eV. HSE06, which hadn't been chosen beforehand, did better on the same five, with 0.37 eV in a value and 0.16 eV in a change. The barrier for electrons did worse than predicting no change, with a mean error of 1.2 eV on six junctions, whose values were derived from valence offsets and gaps, or from tunnelling fits that their authors call underestimates (Kim et al., 2017 and 2019; Cho et al., 2021). Alloys and the gaps are unchecked.", "properties": {"barrier for holes": {"bar": "missed, with too few cases, an error in a change of 0.43 eV, against a bar of 0.35 and 0.73 for predicting no change, and an error in a value of 0.58 eV, against a bar of 0.17", "least_change_taken_as_resolved": "0.75 eV"}}, "failed": {"barrier for electrons": "an error in a change of 0.83 eV, against a bar of 0.13 and 0.27 for predicting no change"}}, "warnings": "An alloy is one small ordered cell, the interfaces are undoped, and the atoms don't vibrate. Whether a layer could be grown, or would relax its strain, separate or take another structure, is untested. Each bulk layer keeps a centre of inversion, so a ferroelectric is calculated unpolarised. The superlattice's free planes can polarise. In five junctions with a titanate, barring their moves in the plane changed the r²SCAN line-up by up to 0.05 eV. Relaxed in the DFT code's r²SCAN, eleven alloys' lattice constants lay from 0.1% below to 0.8% above the interpolated ones, so an alloy's strains can be out by that much. Two B cations in equal amounts are in rock-salt order, whose gap may be far from a random alloy's. The layers share an AO plane at one interface and a BO₂ plane at the other, and the barriers are the mean of the two. Those planes leave no charge even where the cations' valences differ, so any electron gas is left out.", "definitions": "The barrier for electrons is the second layer's conduction edge less the first's, and that for holes is the first's valence edge less the second's. Of the four methods, the last is the result, and the only one that the check against measurements speaks of. The substrate only sets the lattice in the plane. Strain is positive under tension, against a lattice that in an alloy is interpolated linearly between calculated ones.", "barriers_from_the_first_layer_into_the_second_eV": {"r²SCAN": {"electrons": -2.443, "holes": -0.525}, "HSE06": {"electrons": -2.964, "holes": -0.412}, "dielectric-dependent hybrid": {"electrons": -3.029, "holes": -0.896}, "that hybrid with spin–orbit coupling": {"electrons": -3.005, "holes": -0.927}}, "calculated_alignment": "straddling (type I)", "layers": [{"material": "KTa₀.₅Sb₀.₅O₃", "is_an_ordered_model_of_an_alloy": true, "strains_along_the_cell_vectors_in_the_plane_percent": [0.32, 0.32], "principal_strains_in_the_plane_percent": [0.32, 0.32], "strain_along_the_growth_percent": -0.24, "mean_bonds_A": {"Ta–O": 1.99, "Sb–O": 1.992}, "mean_B_O_B_angles_degrees": {"in the plane": 180.0, "across the plane": 180.0}, "electronic_permittivity_r2scan": 4.2, "share_of_exact_exchange": 0.238, "orbitals_of_the_edges_r2scan": {"valence": {"O 2p": 1.0}, "conduction": {"O 2s": 0.202, "O 2p": 0.146, "Ta 6s": 0.009, "Ta 5d": 0.266, "Sb 5s": 0.375}}, "gap_eV": {"r²SCAN": 3.252, "HSE06": 4.327, "dielectric-dependent hybrid": 4.965, "that hybrid with spin–orbit coupling": 4.957}, "structure_before_relaxing_A": {"symbols": ["O", "O", "O", "O", "O", "O", "O", "O", "O", "O", "O", "O", "Ta", "Sb", "Sb", "Ta", "K", "K", "K", "K"], "cell": [[5.643, 0.0, 0.0], [0.0, 5.643, 0.0], [0.0, 0.0, 7.938767]], "positions": [[1.269675, 1.551825, -0.198493], [4.091175, 1.269675, 0.198493], [1.551825, 4.373325, -0.198493], [4.373325, 4.091175, 0.198493], [0.282116, 0.0, 1.984692], [2.539384, 2.8215, 1.984692], [1.269675, 1.551825, 4.167877], [4.091175, 1.269675, 3.770891], [1.551825, 4.373325, 4.167877], [4.373325, 4.091175, 3.770891], [-0.282116, 0.0, 5.954075], [3.103616, 2.8215, 5.954075], [0.0, 0.0, 0.0], [2.8215, 2.8215, 0.0], [0.0, 0.0, 3.969384], [2.8215, 2.8215, 3.969384], [2.8215, 0.0, 1.984692], [0.0, 2.8215, 1.984692], [2.8215, 0.0, 5.954075], [0.0, 2.8215, 5.954075]]}, "structure_after_relaxing_A": {"symbols": ["O", "O", "O", "O", "O", "O", "O", "O", "O", "O", "O", "O", "Ta", "Sb", "Sb", "Ta", "K", "K", "K", "K"], "cell": [[5.643, 0.0, 0.0], [0.0, 5.643, 0.0], [3.4e-05, 0.0, 7.934818]], "positions": [[1.409892, 1.409854, 7.934825], [4.233156, 1.409853, -2.3e-05], [1.409878, 4.233147, 7.934841], [4.233142, 4.233146, -7e-06], [-4e-06, -2e-06, 1.983573], [2.821522, 2.821498, 1.983836], [1.411673, 1.411647, 3.967386], [4.231375, 1.411646, 3.967416], [1.411659, 4.231354, 3.967402], [4.231361, 4.231353, 3.967432], [5.643039, 2e-06, 5.951245], [2.821513, 2.821502, 5.950982], [-0.0, -0.0, -0.0], [2.8215, 2.8215, 0.0], [1.7e-05, -0.0, 3.967409], [2.821517, 2.8215, 3.967409], [2.821513, 4e-06, 1.9837], [4e-06, 2.821504, 1.983709], [2.821521, -4e-06, 5.951118], [3e-05, 2.821496, 5.951109]]}}, {"material": "K₀.₅Ag₀.₅SbO₃", "is_an_ordered_model_of_an_alloy": true, "strains_along_the_cell_vectors_in_the_plane_percent": [1.42, 1.42], "principal_strains_in_the_plane_percent": [1.42, 1.42], "strain_along_the_growth_percent": -0.49, "mean_bonds_A": {"Sb–O": 2.008}, "mean_B_O_B_angles_degrees": {"in the plane": 164.0, "across the plane": 159.3}, "electronic_permittivity_r2scan": 6.01, "share_of_exact_exchange": 0.166, "orbitals_of_the_edges_r2scan": {"valence": {"O 2p": 0.462, "Ag 4d": 0.529}, "conduction": {"O 2s": 0.102, "O 2p": 0.541, "Sb 5s": 0.176, "K 4s": 0.024, "Ag 5s": 0.03, "Ag 4d": 0.125}}, "gap_eV": {"r²SCAN": 0.284, "HSE06": 0.951, "dielectric-dependent hybrid": 1.041, "that hybrid with spin–orbit coupling": 1.026}, "structure_before_relaxing_A": {"symbols": ["O", "O", "O", "O", "O", "O", "O", "O", "O", "O", "O", "O", "Sb", "Sb", "Sb", "Sb", "K", "Ag", "K", "Ag"], "cell": [[5.643, 0.0, 0.0], [0.0, 5.643, 0.0], [0.0, 0.0, 7.801724]], "positions": [[1.269675, 1.551825, -0.19506], [4.091175, 1.269675, 0.19506], [1.551825, 4.373325, -0.19506], [4.373325, 4.091175, 0.19506], [0.282125, 0.0, 1.950431], [2.539375, 2.8215, 1.950431], [1.269675, 1.551825, 4.095922], [4.091175, 1.269675, 3.705802], [1.551825, 4.373325, 4.095922], [4.373325, 4.091175, 3.705802], [-0.282125, 0.0, 5.851293], [3.103625, 2.8215, 5.851293], [0.0, 0.0, 0.0], [2.8215, 2.8215, 0.0], [0.0, 0.0, 3.900862], [2.8215, 2.8215, 3.900862], [2.8215, 0.0, 1.950431], [0.0, 2.8215, 1.950431], [2.8215, 0.0, 5.851293], [0.0, 2.8215, 5.851293]]}, "structure_after_relaxing_A": {"symbols": ["O", "O", "O", "O", "O", "O", "O", "O", "O", "O", "O", "O", "Sb", "Sb", "Sb", "Sb", "K", "Ag", "K", "Ag"], "cell": [[5.643, 0.0, 0.0], [0.0, 5.643, 0.0], [0.0, 0.0, 7.829652]], "positions": [[1.277666, 1.543912, 7.501054], [4.103306, 1.281973, 0.001159], [1.539694, 4.361027, 7.828493], [4.365334, 4.099088, 0.328598], [0.175754, 0.310356, 1.957413], [2.509382, 2.646794, 1.957413], [1.277666, 1.543912, 4.243423], [4.103306, 1.281973, 3.913667], [1.539694, 4.361027, 3.915985], [4.365334, 4.099088, 3.586228], [5.467246, -0.310356, 5.872239], [3.133618, 2.996206, 5.872239], [0.0, -0.0, 0.0], [2.8215, 2.8215, 0.0], [0.0, -0.0, 3.914826], [2.8215, 2.8215, 3.914826], [2.840687, -0.019782, 1.957413], [0.017804, 2.80353, 1.957413], [2.802313, 0.019782, 5.872239], [-0.017804, 2.83947, 5.872239]]}}], "superlattice": {"thicknesses_A": {"K₀.₅Ag₀.₅SbO₃": 21.5, "KTa₀.₅Sb₀.₅O₃": 25.8}, "atoms_held": [1, 3, 6, 8, 11, 14, 17, 20, 23, 26, 29, 31, 34, 36, 39, 42, 45, 48, 51, 53, 56, 59, 63, 66, 70, 73, 76, 79, 82, 85, 89, 92, 95, 98, 102, 105, 108, 111, 115, 118], "structure_before_relaxing_A": {"symbols": ["O", "O", "O", "O", "O", "O", "O", "O", "O", "O", "O", "O", "O", "O", "O", "O", "O", "O", "O", "O", "O", "O", "O", "O", "O", "O", "O", "O", "O", "O", "O", "O", "O", "Sb", "Sb", "Sb", "Sb", "Sb", "Sb", "Sb", "Sb", "Sb", "Sb", "Sb", "K", "K", "K", "Ag", "Ag", "Ag", "K", "K", "Ag", "Ag", "Ag", "O", "O", "O", "O", "O", "O", "O", "O", "O", "O", "O", "O", "O", "O", "O", "O", "O", "O", "O", "O", "O", "O", "O", "O", "O", "O", "O", "O", "O", "O", "O", "O", "O", "O", "O", "O", "O", "O", "O", "Ta", "Ta", "Ta", "Sb", "Sb", "Sb", "Sb", "Sb", "Sb", "Sb", "Ta", "Ta", "Ta", "K", "K", "K", "K", "K", "K", "K", "K", "K", "K", "K", "K", "K"], "cell": [[5.643, 0.0, 0.0], [0.0, 5.643, 0.0], [0.00011, 0.0, 47.319702]], "positions": [[1.277776, 1.543912, 46.991104], [1.277666, 1.543912, 7.501054], [1.277666, 1.543912, 15.330706], [4.103306, 1.281973, 7.830811], [4.103306, 1.281973, 15.660463], [1.539804, 4.361027, 47.318543], [1.539694, 4.361027, 7.828493], [1.539694, 4.361027, 15.658145], [4.365334, 4.099088, 8.15825], [4.365334, 4.099088, 15.987902], [0.175754, 0.310356, 1.957413], [0.175754, 0.310356, 9.787065], [0.175754, 0.310356, 17.616717], [2.509382, 2.646794, 1.957413], [2.509382, 2.646794, 9.787065], [2.509382, 2.646794, 17.616717], [1.277666, 1.543912, 4.243423], [1.277666, 1.543912, 12.073075], [1.277666, 1.543912, 19.902727], [4.103306, 1.281973, 3.913667], [4.103306, 1.281973, 11.743319], [4.103306, 1.281973, 19.572971], [1.539694, 4.361027, 3.915985], [1.539694, 4.361027, 11.745637], [1.539694, 4.361027, 19.575289], [4.365334, 4.099088, 3.586228], [4.365334, 4.099088, 11.41588], [4.365334, 4.099088, 19.245532], [5.467246, 5.332644, 5.872239], [5.467246, 5.332644, 13.701891], [3.133618, 2.996206, 5.872239], [3.133618, 2.996206, 13.701891], [3.133618, 2.996206, 21.531543], [-0.0, -0.0, 0.0], [5.643, -0.0, 7.829652], [5.643, -0.0, 15.659304], [2.8215, 2.8215, 7.829652], [2.8215, 2.8215, 15.659304], [5.643, -0.0, 3.914826], [5.643, -0.0, 11.744478], [5.643, -0.0, 19.57413], [2.8215, 2.8215, 3.914826], [2.8215, 2.8215, 11.744478], [2.8215, 2.8215, 19.57413], [2.840687, 5.623218, 1.957413], [2.840687, 5.623218, 9.787065], [2.840687, 5.623218, 17.616717], [0.017804, 2.80353, 1.957413], [0.017804, 2.80353, 9.787065], [0.017804, 2.80353, 17.616717], [2.802313, 0.019782, 5.872239], [2.802313, 0.019782, 13.701891], [5.625196, 2.83947, 5.872239], [5.625196, 2.83947, 13.701891], [5.625196, 2.83947, 21.531543], [1.409866, 1.409854, 23.515254], [1.4099, 1.409854, 31.450072], [1.409934, 1.409854, 39.38489], [4.233164, 1.409853, 23.515224], [4.233198, 1.409853, 31.450042], [4.233232, 1.409853, 39.38486], [4.233266, 1.409853, 47.319678], [1.409852, 4.233147, 23.515271], [1.409886, 4.233147, 31.450089], [1.40992, 4.233147, 39.384906], [4.23315, 4.233146, 23.51524], [4.233184, 4.233146, 31.450058], [4.233218, 4.233146, 39.384877], [4.233252, 4.233146, 47.319694], [5.643004, 5.642998, 25.49882], [5.643038, 5.642998, 33.433638], [5.643072, 5.642998, 41.368457], [2.82153, 2.821498, 25.499083], [2.821564, 2.821498, 33.433901], [2.821598, 2.821498, 41.36872], [1.411681, 1.411647, 27.482634], [1.411715, 1.411647, 35.417452], [1.411749, 1.411647, 43.35227], [4.231383, 1.411646, 27.482664], [4.231417, 1.411646, 35.417482], [4.231451, 1.411646, 43.3523], [1.411667, 4.231354, 27.48265], [1.411701, 4.231354, 35.417468], [1.411735, 4.231354, 43.352286], [4.231369, 4.231353, 27.48268], [4.231403, 4.231353, 35.417497], [4.231437, 4.231353, 43.352316], [5.643013, 2e-06, 21.531675], [5.643047, 2e-06, 29.466492], [5.643081, 2e-06, 37.40131], [0.000115, 2e-06, 45.336128], [2.821521, 2.821502, 29.466229], [2.821555, 2.821502, 37.401048], [2.821589, 2.821502, 45.335866], [5.643008, -0.0, 23.515247], [5.643042, -0.0, 31.450066], [5.643076, -0.0, 39.384884], [2.821508, 2.8215, 23.515247], [2.821542, 2.8215, 31.450066], [2.821576, 2.8215, 39.384884], [2.8215, 2.8215, 0.0], [5.643025, -0.0, 27.482656], [5.643059, -0.0, 35.417474], [5.643093, -0.0, 43.352292], [2.821525, 2.8215, 27.482656], [2.821559, 2.8215, 35.417474], [2.821593, 2.8215, 43.352292], [2.821521, 4e-06, 25.498948], [2.821555, 4e-06, 33.433766], [2.821589, 4e-06, 41.368584], [5.643012, 2.821504, 25.498957], [5.643046, 2.821504, 33.433774], [5.64308, 2.821504, 41.368593], [2.821495, 5.642996, 21.531548], [2.821529, 5.642996, 29.466366], [2.821563, 5.642996, 37.401184], [2.821597, 5.642996, 45.336002], [5.643038, 2.821496, 29.466357], [5.643072, 2.821496, 37.401174], [0.000106, 2.821496, 45.335992]]}, "structure_after_relaxing_A": {"symbols": ["O", "O", "O", "O", "O", "O", "O", "O", "O", "O", "O", "O", "O", "O", "O", "O", "O", "O", "O", "O", "O", "O", "O", "O", "O", "O", "O", "O", "O", "O", "O", "O", "O", "Sb", "Sb", "Sb", "Sb", "Sb", "Sb", "Sb", "Sb", "Sb", "Sb", "Sb", "K", "K", "K", "Ag", "Ag", "Ag", "K", "K", "Ag", "Ag", "Ag", "O", "O", "O", "O", "O", "O", "O", "O", "O", "O", "O", "O", "O", "O", "O", "O", "O", "O", "O", "O", "O", "O", "O", "O", "O", "O", "O", "O", "O", "O", "O", "O", "O", "O", "O", "O", "O", "O", "O", "Ta", "Ta", "Ta", "Sb", "Sb", "Sb", "Sb", "Sb", "Sb", "Sb", "Ta", "Ta", "Ta", "K", "K", "K", "K", "K", "K", "K", "K", "K", "K", "K", "K", "K"], "cell": [[5.643, 0.0, 0.0], [0.0, 5.643, 0.0], [0.00011, 0.0, 47.319702]], "positions": [[1.392331, 1.427646, 47.126648], [1.277666, 1.543912, 7.501054], [1.275184, 1.545481, 15.335556], [4.103306, 1.281973, 7.830811], [4.099961, 1.278716, 15.666827], [1.458955, 4.275381, 47.291904], [1.539694, 4.361027, 7.828493], [1.542705, 4.364312, 15.65376], [4.365334, 4.099088, 8.15825], [4.368432, 4.095861, 15.992447], [0.144369, 0.267912, 1.9552], [0.175754, 0.310356, 9.787065], [0.175106, 0.295163, 17.619746], [2.552731, 2.677391, 1.955411], [2.509382, 2.646794, 9.787065], [2.509861, 2.664967, 17.620762], [1.26737, 1.554221, 4.225488], [1.277666, 1.543912, 12.073075], [1.260803, 1.568158, 19.882592], [4.091993, 1.26747, 3.910506], [4.103306, 1.281973, 11.743319], [4.08795, 1.277425, 19.56345], [1.554284, 4.372326, 3.911359], [1.539694, 4.361027, 11.745637], [1.543311, 4.375257, 19.608317], [4.38033, 4.083682, 3.580423], [4.365334, 4.099088, 11.41588], [4.371823, 4.094214, 19.308016], [5.468985, 5.332641, 5.870908], [5.467246, 5.332644, 13.701891], [3.132917, 2.994867, 5.871343], [3.133618, 2.996206, 13.701891], [3.062863, 2.933039, 21.538932], [0.014017, 0.006287, -0.008442], [5.643, 0.0, 7.829652], [5.642887, -0.000943, 15.66055], [2.8215, 2.8215, 7.829652], [2.820747, 2.82194, 15.661655], [5.641726, -0.004032, 3.911063], [5.643, 0.0, 11.744478], [5.642252, 0.008705, 19.577667], [2.825276, 2.822556, 3.912232], [2.8215, 2.8215, 11.744478], [2.815334, 2.822203, 19.581662], [2.83777, 5.626241, 1.914486], [2.840687, 5.623218, 9.787065], [2.840499, 5.61812, 17.625804], [0.012835, 2.806496, 1.942645], [0.017804, 2.80353, 9.787065], [0.013135, 2.805569, 17.622137], [2.798912, 0.022853, 5.870779], [2.802313, 0.019782, 13.701891], [5.62666, 2.838254, 5.867662], [5.625196, 2.83947, 13.701891], [5.623633, 2.833163, 21.535237], [1.404781, 1.423046, 23.427324], [1.4099, 1.409854, 31.450072], [1.409535, 1.409981, 39.37838], [4.233467, 1.408555, 23.532437], [4.233198, 1.409853, 31.450042], [4.23263, 1.409863, 39.385343], [4.189162, 1.361839, 47.292291], [1.414024, 4.232072, 23.499764], [1.409886, 4.233147, 31.450089], [1.409552, 4.233063, 39.385416], [4.224098, 4.243736, 23.614948], [4.233184, 4.233146, 31.450058], [4.232716, 4.233053, 39.392257], [4.311711, 4.15367, 47.497462], [5.681797, 5.665032, 25.49409], [5.643038, 5.642998, 33.433638], [5.654597, 5.655444, 41.369029], [2.790335, 2.796489, 25.496072], [2.821564, 2.821498, 33.433901], [2.808325, 2.808964, 41.369596], [1.412916, 1.410838, 27.499514], [1.411715, 1.411647, 35.417452], [1.41015, 1.409898, 43.388795], [4.232938, 1.41072, 27.476453], [4.231417, 1.411646, 35.417482], [4.231032, 1.411574, 43.349615], [1.413115, 4.230481, 27.483809], [1.411701, 4.231354, 35.417468], [1.408591, 4.230356, 43.349595], [4.232694, 4.230737, 27.461714], [4.231403, 4.231353, 35.417497], [4.229171, 4.232309, 43.309062], [5.539132, -0.130344, 21.537427], [5.638046, -0.004525, 29.46514], [5.643081, 2e-06, 37.40131], [-0.075543, -0.074176, 45.336957], [2.827842, 2.824742, 29.465106], [2.821555, 2.821502, 37.401048], [2.875699, 2.876649, 45.336072], [5.625965, -0.012288, 23.509496], [5.643042, 0.0, 31.450066], [5.643891, 0.001267, 39.385663], [2.823622, 2.825292, 23.510944], [2.821542, 2.8215, 31.450066], [2.820589, 2.820959, 39.384812], [2.814799, 2.807233, -0.005701], [5.64554, 3e-06, 27.479823], [5.643059, 0.0, 35.417474], [5.640047, -0.001842, 43.353429], [2.819631, 2.818875, 27.479557], [2.821559, 2.8215, 35.417474], [2.825021, 2.826173, 43.352045], [2.817121, 0.002943, 25.502723], [2.821555, 4e-06, 33.433766], [2.819467, 0.001035, 41.367557], [5.646545, 2.817188, 25.490777], [5.643046, 2.821504, 33.433774], [5.643236, 2.820155, 41.368427], [2.813352, 5.661922, 21.575289], [2.823203, 5.642062, 29.465279], [2.821563, 5.642996, 37.401184], [2.820403, 5.638701, 45.322399], [5.642771, 2.821774, 29.46468], [5.643072, 2.821496, 37.401174], [-0.007563, 2.823377, 45.340313]]}}, "run_times": ["r²SCAN relaxation of a strained layer in the DFT code, 4 runs (20 atoms): 23 to 76 s each on 16 vCPUs (AMD EPYC).", "r²SCAN bands and permittivity of a strained layer in the DFT code, 2 runs (20 atoms): 111 to 216 s each on 16 vCPUs (AMD EPYC, Intel Xeon).", "r²SCAN, HSE06, dielectric-dependent hybrid and spin–orbit levels of a strained layer in the DFT code, 2 runs (20 atoms): 191 to 245 s each on 16 vCPUs (AMD EPYC, Intel Xeon).", "r²SCAN relaxation of the superlattice (120 atoms): 509 s on 16 vCPUs (AMD EPYC)."]}